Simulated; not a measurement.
{"formula": "MgO", "space_group": "P4_2/mnm", "property": "band gap", "method": {"name": "HSE06, without phonons or spin–orbit coupling, but for the values that name the coupling", "program": "dft", "known_error": "In our tests on four oxides of alkali or alkaline-earth metals to which it gave over 4 eV, HSE06 was 1.0 to 1.7 eV narrower than the measured band gap."}, "notes": ["Coordinates of k are in the reciprocal axes of the conventional cell.", "In hindsight, the tests on four oxides probably overstate HSE06's error by about a fifth, since for Li₂O and CaO they set its indirect gap against a measured one that is probably direct. With its direct gaps for those two, HSE06 is about 0.8 to 1.35 eV too narrow."], "values": {"band_gap_eV": 5.12, "gap_type": "direct", "valence_top_at": "Γ", "conduction_bottom_at": "Γ", "least_direct_gap_eV": 5.12, "band_gap_with_spin_orbit_eV": 5.12}, "measured": ["Measured on MgO (rock-salt, Fm-3m): band gap 7.8 eV (approximate).", "Measured on MgO (magnesia, Fm-3m): band gap 7.8 eV.", "Measured on MgO (Fm-3m): band gap 7.8 eV.", "Measured on MgO (NaCl type, Fm-3m): band gap 8.0 eV.", "Measured on MgO (Fm-3m): band gap 7.8 eV (direct).", "Measured on MgO (rocksalt, Fm-3m): band gap 7.5 eV (direct)."], "structure": {"cell": {"a": 5.499, "c": 3.267}, "sites": [["Mg", "4f", 0.1791, 0.1791, 0], ["O", "4g", 0.1836, 0.8164, 0]], "relaxed_in": "r²SCAN", "starting_structure": "a calculated one from the Alexandria database"}, "ground_state": {"method": "r²SCAN", "program": "dft", "energy_above_hull_meV_per_atom": 140, "band_gap_eV": 4.16, "magnetic_order": "none"}, "notes_on_the_results": {"notes": ["The valence bands are as high at a point near k = (0.08, 0.08, 0.03), to within 0.01 eV.", "Spin–orbit coupling doesn't change the gap in r²SCAN on this structure, and so is taken not to change HSE06's.", "The remaining notes are on the crystal's structure and ground state.", "The crystal lies 140 meV per atom above another structure of this formula, a measured one (COD 9006768) in space group Fm-3m."]}, "run_times": {"this_property": ["HSE06 single point with band energies (8 atoms, 54 k-points, bands at 5 k-points): 8 s on 16 vCPUs (AMD EPYC).", "r²SCAN+SOC single point with band energies (8 atoms, 90 k-points, with a search for the band edges over many further k-points): 6 s on 16 vCPUs (AMD EPYC).", "Together these used 3.7 vCPU-minutes.", "Of these, the runs added for a study of the band edges with spin–orbit coupling (methods run: r²SCAN+SOC) used 96 vCPU-seconds.", "A calculation may also rest on runs that weren't added for it."]}}